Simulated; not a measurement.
{"what": "The passage of one Cr atom through monolayer 1H-TaS₂ with two S vacancies, one in each face and as close as they can be.", "series": ["Metals through monolayer 1H-TaS₂ with two S vacancies, one in each face and as close as they can be (the metal changes)", "Cr through openings in monolayer 1H-TaS₂ (the opening changes)", "Cr through sheets with two chalcogen vacancies, one in each face and as close as they can be (the sheet changes)"], "method": "Plane-wave PAW DFT in our DFT code, with a smooth cutoff about 480 eV, Gaussian smearing of 0.1 eV, a dipole correction and a search for lower electronic states at each minimum and top. Structures, and every value that names no other method, are from rev-vdW-DF2 on a shifted 2×2 k-mesh, at its own lattice constant. The values of r²SCAN+rVV10, RPBE are single points at those structures, and not their own minima or saddles. RPBE has no dispersion. In our tests r²SCAN+rVV10 made cells of this sheet magnetic with no guest, which is probably false and makes that method's values noisy. Each value under energies includes the change that rev-vdW-DF2 gave on a shifted 4×4 k-mesh. The periodic cell is neutral, with one guest, and the sheet free-standing, with no substrate, metal film or field. Energies are static, with no zero-point or thermal terms, and with collinear spin and no spin–orbit coupling.", "search": "The learned potential PET-MAD-S 1.6 proposed the structures: it dropped the atom on up to ten spots of each face (or of one, where they're alike) and put it at 16 random places in the sheet, all within 2.5 Å of the defect's middle, and relaxed 14 ways through, of which 1 had its minima relaxed in DFT. The minima and tops given here were then relaxed in rev-vdW-DF2, with every atom free and the cell fixed, the tops by a climbing elastic band. The atom was also dropped into the widest channel in rev-vdW-DF2 itself. The path is the lowest over all those hops, which may be joined through copies by symmetry. Hops that looked far lower than the highest weren't climbed. No path was tried on which the atom stays behind in place of one of the sheet's, so a lower route may exist.", "lab_check": "The barriers are unchecked, as we found no measured one for a metal's passage through a known opening. Against related measurements, mostly on supported sheets or bulk crystals, r²SCAN+rVV10 missed two of our marks. Taking a top under the free atom's energy plus 0.3 eV as passable, it gave 4 of 5 reported outcomes (3 of them inferred with DFT's help), but not the only one that was blocked, Au at bilayer silica. For K on graphene it gave a binding 46% (0.46 eV) stronger, and a height just over 7% lower, than those on graphite, against marks of 25% and 7%. It met our marks on 6 bond lengths in graphene's holes (1.2% off on average; 4 are EXAFS fits of N-doped carbon powders) and on adatoms' sites and magnetism (5 of 6 right, but not Co's site).", "known_errors": "The search can miss a lower path or minimum. A second one, with other random starts and twice the effort, moved 5 of 58 random cases' barriers by over 0.1 eV: one down by 0.4 eV (53%), and four up by 8 to 14%. Another learned potential led DFT to a barrier over 0.1 eV lower in 2 of 27 (by 4 to 5%), and to such a deeper minimum in 1 of 28 (by 7% of its binding). Cells about twice as large moved 10 barriers by 0.05 eV on average (1.5% of their mean, but 45% of the smallest), and their binding energies by up to 7%, though the cases that depend most on the k-mesh weren't among them. In 4 cases VASP, on the same structures, differed by up to 0.02 eV in the barrier (at most 8%) and up to 0.13 eV in the binding energy (29% of that one).", "definitions": "A minimum counts if the guest has pulled none of the sheet's atoms from its place and lies within 3.3 Å of the defect's axis, or else only where no other was found. A landing is the lowest such one that an atom dropped from that side relaxed into, which can lie within the sheet, or at which the proposed paths stopped at over 2.1 Å from the middle on that side, if the way from there has the same top. A barrier is the path's top over that landing, so it leaves out the energy to get away again afterwards. The binding energy is the free atom's and the empty sheet's, less that of the deepest minimum that counts, which needn't lie on the path. A height is over the sheet's middle plane, as that lies about the atom. The solid metal is antiferromagnetic bcc Cr.", "empty_sheet": {"cell": "Ta16S30", "unstrained_lattice_constant_A": 3.325, "faces_are_alike": true, "widest_straight_channel_radius_to_the_nuclei_A": 1.89, "cell_moment_muB": {"rev-vdW-DF2": 0.0, "r²SCAN+rVV10": 0.36, "RPBE": 0.0}, "work_function_of_the_upper_face_eV": 5.96, "about": "This is the lowest form that was found from starts near the plain cut. One whose atoms have hopped to other sites could be lower.", "largest_move_as_the_opening_relaxed_A": 0.08}, "free_atom_moment_muB": {"rev-vdW-DF2": 6.0, "r²SCAN+rVV10": 6.0, "RPBE": 6.0}, "energies": {"barrier_from_above_eV": {"rev-vdW-DF2": 1.93, "r²SCAN+rVV10": 2.47, "RPBE": 2.28}, "binding_energy_eV": {"rev-vdW-DF2": 3.31, "r²SCAN+rVV10": 3.18, "RPBE": 2.66}, "top_over_the_free_atom_eV": {"rev-vdW-DF2": -1.38, "r²SCAN+rVV10": -0.71, "RPBE": -0.38}, "deepest_minimum_over_the_solid_metal_eV": {"rev-vdW-DF2": 1.03}, "top_over_the_solid_metal_eV": {"rev-vdW-DF2": 2.96}, "deepest_minimum_over_an_adatom_on_the_perfect_sheet_eV": {"rev-vdW-DF2": 0.33, "r²SCAN+rVV10": -0.11, "RPBE": 0.23}, "top_over_an_adatom_on_the_perfect_sheet_eV": {"rev-vdW-DF2": 2.26, "r²SCAN+rVV10": 2.36, "RPBE": 2.51}}, "agreement": {"barrier_from_above": "The 3 functionals span 0.54 eV (28% of rev-vdW-DF2's value), and agree on the sign.", "binding_energy": "The 3 functionals span 0.65 eV (20% of rev-vdW-DF2's value), and agree on the sign.", "top_over_the_free_atom": "The 3 functionals span 1.00 eV (72% of rev-vdW-DF2's value), and agree on the sign."}, "rates": {"about": "log₁₀ of the passages a second of an atom at the upper landing, by Arrhenius's law with an assumed, and not calculated, attempt frequency of 10¹³ per second. It leaves out getting away on the far side, and the atom's leaving by easier ways.", "at_100_C": {"rev-vdW-DF2": -13.1, "r²SCAN+rVV10": -20.4, "RPBE": -17.8, "spread_in_decades": 7.3}, "at_400_C": {"rev-vdW-DF2": -1.4, "r²SCAN+rVV10": -5.5, "RPBE": -4.1, "spread_in_decades": 4.0}}, "landing_from_above": {"height_A": 2.07, "nearest_neighbours_A": {"S": [2.32, 2.32], "Ta": [2.69, 2.69, 3.24]}, "guest_hirshfeld_moment_muB": 3.35, "guest_bader_charge_e": 0.6, "largest_move_of_a_sheet_atom_A": 0.16, "cell_moment_muB": {"rev-vdW-DF2": 2.12, "r²SCAN+rVV10": 3.45, "RPBE": 1.57}, "work_function_of_the_upper_face_eV": 5.6}, "top_of_the_path": {"height_A": 0.0, "nearest_neighbours_A": {"Ta": [2.29, 2.29, 2.8, 2.91], "S": [2.56, 2.56]}, "guest_hirshfeld_moment_muB": 1.86, "guest_bader_charge_e": 0.07, "largest_move_of_a_sheet_atom_A": 0.87, "cell_moment_muB": {"rev-vdW-DF2": 2.22, "r²SCAN+rVV10": 1.7, "RPBE": 2.25}, "work_function_of_the_upper_face_eV": 5.86, "energy_of_bending_the_sheet_alone_eV": 1.78}, "path": {"about": "From above to below, in rev-vdW-DF2, without the finer mesh. Energies count from the landing from above, and the images' include the smearing's entropy.", "steps": [{"minimum_eV": 0.0, "height_A": 2.07, "nearest_neighbours_A": {"S": [2.32, 2.32], "Ta": [2.69, 2.69, 3.24]}}, {"hop": "climbed", "top_eV": 1.93, "images_height_A": [2.07, 1.57, 0.88, 0.55, 0.0, -0.55, -0.91, -1.61, -2.03], "images_eV": [0.0, 0.16, 1.1, 1.42, 1.95, 1.42, 1.05, 0.15, 0.0], "images_cell_moment_muB": [2.1, 3.4, 2.0, 0.0, 2.2, 0.0, 1.8, 3.5, 3.0]}, {"minimum_eV": 0.0, "height_A": -2.07, "nearest_neighbours_A": {"S": [2.32, 2.32], "Ta": [2.69, 2.69, 3.24]}}], "crosses_this_far_from_the_axis_A": 1.0}, "structures": {"about": "Cartesian positions in Å, from rev-vdW-DF2, of the guest and of 24 of the sheet's atoms about its way.", "cell": [[13.302, 0.0, 0.0], [-6.651, 11.52, 0.0], [0.0, 0.0, 17.0]], "empty": ["Ta -1.70 0.98 0.00", "Ta -3.27 3.82 0.00", "S -1.63 2.81 1.59", "S -1.63 2.81 -1.59", "Ta 1.66 -4.81 0.00", "Ta 0.00 -1.87 0.00", "S 1.60 -2.83 1.56", "S 1.60 -2.83 -1.56", "Ta 1.62 0.94 0.00", "S 3.25 0.03 1.56", "S 3.25 0.03 -1.56", "Ta -0.02 3.83 0.00", "S 1.65 2.81 1.55", "S 1.65 2.81 -1.55", "Ta 3.28 -1.90 0.00", "S -4.97 -2.89 1.58", "S -4.97 -2.89 -1.58", "Ta -4.94 0.92 0.00", "S -3.25 0.01 1.59", "S -3.25 0.01 -1.59", "Ta -1.70 -4.82 0.00", "Ta -3.33 -1.90 0.00", "S -1.61 -2.83 1.55", "S -1.61 -2.83 -1.55"], "landing_from_above": ["Cr -1.13 -0.65 2.07", "Ta -1.55 0.94 -0.05", "Ta -3.30 3.84 -0.01", "S -1.62 2.81 1.54", "S -1.64 2.84 -1.59", "Ta 1.68 -4.79 -0.01", "Ta 0.04 -1.81 -0.05", "S 1.62 -2.81 1.54", "S 1.64 -2.84 -1.59", "Ta 1.57 0.90 -0.01", "S 3.24 0.01 1.54", "S 3.25 0.02 -1.56", "Ta 0.01 3.81 -0.01", "S 1.63 2.79 1.55", "S 1.64 2.80 -1.56", "Ta 3.31 -1.90 -0.01", "S -4.98 -2.88 1.59", "S -4.97 -2.87 -1.54", "Ta -5.04 0.97 -0.01", "S -3.30 0.05 1.61", "S -3.26 0.01 -1.52", "Ta -1.69 -4.84 -0.01", "Ta -3.31 -1.92 0.05", "S -1.60 -2.88 1.61", "S -1.62 -2.83 -1.52"], "top_of_the_path": ["Cr -0.87 -0.50 0.00", "Ta -2.01 1.38 0.64", "Ta -3.40 3.91 0.14", "S -1.63 3.26 1.97", "S -1.65 2.89 -1.28", "Ta 1.69 -4.91 -0.14", "Ta 0.20 -2.42 -0.64", "S 1.68 -2.88 1.27", "S 2.01 -3.04 -1.97", "Ta 1.55 0.90 0.00", "S 3.20 -0.06 1.49", "S 3.19 0.03 -1.61", "Ta 0.03 3.94 0.15", "S 1.62 2.75 1.61", "S 1.55 2.81 -1.49", "Ta 3.44 -1.94 -0.15", "S -4.99 -2.89 1.57", "S -5.00 -2.88 -1.57", "Ta -4.99 0.96 0.09", "S -3.48 -0.10 1.81", "S -2.99 0.06 -1.32", "Ta -1.66 -4.80 -0.09", "Ta -3.39 -1.96 0.00", "S -1.44 -2.62 1.32", "S -1.82 -2.97 -1.80"]}, "run_times": ["relaxation with rev-vdW-DF2 in our DFT code (3 atoms): 9 s on 8 vCPUs (AMD EPYC).", "starting structures, relaxed by the learned potential PET-MAD-S 1.6 (46 atoms): 27 s on 4 vCPUs (AMD EPYC).", "rev-vdW-DF2 relaxations in our DFT code, with searches for lower electronic states, 17 runs (46 to 47 atoms): 79 to 465 s each on 16 vCPUs (AMD EPYC).", "a search for resting places and paths, by the learned potential PET-MAD-S 1.6 (47 atoms): 452 s on 8 vCPUs (Intel Xeon).", "rev-vdW-DF2 climbing elastic band in our DFT code, with a search for lower electronic states at its top (47 atoms): 2,164 s on 16 vCPUs (Intel Xeon).", "single points in our DFT code, with searches for lower electronic states, by rev-vdW-DF2, r²SCAN+rVV10, RPBE, 4 runs (1 to 47 atoms): 72 to 1,820 s each on 16 vCPUs (AMD EPYC).", "single points in our DFT code, with searches for lower electronic states, by rev-vdW-DF2 (46 atoms): 142 s on 16 vCPUs (AMD EPYC).", "rev-vdW-DF2 relaxation of the solid metal in our DFT code (2 atoms): 17 s on 8 vCPUs (AMD EPYC)."]}